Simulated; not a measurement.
{"formula": "YPO4", "space_group": "I4_1/amd", "property": "point defect", "of": {"defect": "S on O's site"}, "method": {"name": "r²SCAN supercell at one k-point, searched from several starting structures in PBEsol, relaxed in VASP, given its energies by single points in our DFT code, corrected for its size, and set against HSE06's band edges", "program": "VASP 6.6.1 for the supercells' structures, with our DFT code for their energies, our DFT code for the band edges and the permittivity, and pydefect 0.10.1 for the correction", "known_error": "This sort of defect wasn't checked systematically, but donors' levels deeper than 0.1 eV were 0.4 eV from measured ones on average, and anion vacancies' 0.6 eV; formation energies were 0.5 eV off for Schottky and Frenkel pairs, nearly all in halides, and a like calculation of neutral oxygen vacancies was 0.8 eV off. All those tests but the oxygen vacancies' had VASP's energies for the supercells, and not our DFT code's. The cells weren't relaxed again in our DFT code, which would usually change the energies only slightly. A capture's relaxation and emission peak are more sensitive to that."}, "notes": ["Charges from +4 to −2 were calculated, in a supercell of 72 atoms whose images lie 9.8 Å apart. There, at one mean-value k-point, away from Γ, VASP relaxed 28 defect structures with PBEsol, and then, with r²SCAN, the best at each charge that the defect held. A relaxation stops, often at its first step in the second functional, once it is predicted to gain under 4 meV more in the first or 8 meV in the second, and that gain is counted. One that runs out of steps may have up to 50 meV left. The size correction (after Kumagai and Oba) uses a static permittivity of 8.2 to 9.3 by axis.", "The remaining notes are on the crystal's structure and ground state.", "The gap in r²SCAN is typically 20 to 30% too narrow, by our tests."], "caution": "The crystal's structure or ground state is in some doubt; see the notes after the results.", "values": {"host_band_gap_eV": 7.82, "stable_charges": null, "transition_levels": [{"charges": "+4/+2", "above_valence_band_eV": null, "below_conduction_band_eV": null}, {"charges": "+2/0", "above_valence_band_eV": 1.55, "below_conduction_band_eV": 6.27}, {"charges": "0/-2", "above_valence_band_eV": 6.2, "below_conduction_band_eV": 1.63}], "formation_energy_with_fermi_level_at_valence_band_top_eV": {"+4": null, "+3": -0.94, "+2": null, "+1": 0.4, "0": 1.92, "-1": 9.02, "-2": 14.32}, "formation_energy_with_fermi_level_in_mid_gap_eV": 1.92, "growth_for_these_energies": {"favours_the_defect": "most", "chemical_potentials_from_elements_at_0_K_eV": {"S": 0.0, "O": -3.12}, "in_equilibrium_with": ["solid YPS₄ from the Materials Project"]}}, "structure": {"origin_choice": 2, "cell": {"a": 6.904, "c": 6.026}, "sites": [["Y", "4a", 0, 0.75, 0.125], ["P", "4b", 0, 0.25, 0.375], ["O", "16h", 0, 0.0754, 0.2157]], "relaxed_in": "r²SCAN", "starting_structure": "a measured one from the Crystallography Open Database"}, "ground_state": {"method": "r²SCAN", "program": "our DFT code", "energy_above_hull_meV_per_atom": 0, "magnetic_order": "none"}, "notes_on_the_results": {"notes": ["Aligned by the mean electrostatic potential, HSE06's valence-band top lies 0.83 eV below r²SCAN's, and its conduction-band bottom 0.38 eV above r²SCAN's, whose gap is 6.61 eV with the supercell's settings. Unless it is said below, a deep level stays put while those edges move, so its depth changes by that edge's shift.", "The formation energies and levels are from single points in our DFT code with r²SCAN, at the same k-point, on the structures that VASP relaxed: the perfect cell's and the defect's at charges of +4, +3, +2, +1, 0, −1 and −2. The elements' energies are our DFT code's too, as the chemical potentials are. The structures, the spins, the orbitals that decide which states count and the relaxation that follows a capture are VASP's. So are r²SCAN's own gap and band edges above, and the energy by which the perfect crystal traps a carrier, which therefore compares only roughly with the energies here.", "The level (+2/0) takes more than one electron at once, but there the charge +1 lies 0.03 eV higher, so near that a negative U isn't shown. The level (0/−2) takes more than one electron at once (negative U), and there the charge −1 lies 0.90 eV higher.", "At a charge of 0, it has 1 P at 1.96 Å and 2 Y at 2.51 to 2.61 Å, where O had 1 P at 1.54 Å and 2 Y at 2.31 to 2.38 Å, and lies 0.4 Å off the site. At a charge of +2, it has 1 O at 1.70 Å, where O had 1 P at 1.54 Å and 1 Y at 2.31 Å (of which 1 Y is now 2.76 Å away and 1 P is now 2.11 Å away), and lies 1.0 Å off the site. At a charge of −2, it has 2 Y at 2.46 to 2.53 Å, 5 O at 2.79 to 2.99 Å and 1 P at 2.82 Å, where O had 1 P at 1.54 Å, 2 Y at 2.31 to 2.38 Å and 5 O at 2.41 to 2.96 Å, and lies 0.3 Å off the site, and one P atom has moved 1.3 Å away from the defect's site. At a charge of +4, it has 2 O at 1.64 Å, where O had 1 P at 1.54 Å and 1 Y at 2.31 Å (of which 1 Y is now 2.77 Å away and 1 P is now 2.30 Å away), and lies 1.3 Å off the site.", "O₂ is taken as no richer than at 1000 K and 1 bar, and all else is at 0 K. With the Fermi level near enough to the valence-band top, or less than 0.66 eV below the conduction-band bottom, its energy is below zero, so it would form until it had pushed the Fermi level back.", "The size correction reaches 4.2 eV, so the energy at a charge of +4 and +3 is less sure. By this method, the last hole at a charge of +4 is bound hardly more deeply, if at all, than one that traps itself in the perfect crystal, which gains 0.53 eV with its self-interaction avoided. So it may belong or pass to the host, and that charge may not be stable. No charge more positive than +4 was calculated, though it may reach one, so a level may be missing, and the formation energy too high. An electron that might trap itself beside it wasn't sought. Only the nearest neighbours are listed, so longer bonds may be left out. HSE06 often makes so wide a gap too narrow, by a few tenths of an eV or, in the widest, by over 2 eV, so levels may lie further from one edge or both than is given, and one just inside the true gap may be missed. The edges' error also passes into the formation energies of charged states, and of those with a shallow or localised carrier.", "With two or more holes, this defect may have a lower structure than the search found, since the atoms around it can then bond or move in more ways than were tried. So the values that this is likeliest to change aren't given, and the others are for the structures that were found.", "The remaining notes are on the crystal's structure and ground state.", "Learned potentials relaxed some other structures of this formula and put them higher, and DFT didn't calculate them, so one may still be lower."]}, "run_times": {"this_property": ["Our DFT code, r²SCAN single point, 9 runs: from 6 s (12 atoms, 4×4×4 k-mesh) to 31 s (72 atoms, 1 k-point, spin-polarised, charged cell) on 4 vCPUs, summing to 3.1 min.", "Our DFT code, HSE06 single point with band energies (12 atoms, 32 k-points, bands at 3 k-points): 19 s on 16 vCPUs (AMD EPYC).", "Our DFT code, r²SCAN single point with band energies (12 atoms, 5×5×5 k-mesh, bands at 4 k-points): 7 s on 4 vCPUs (AMD EPYC).", "Our DFT code, r²SCAN DFPT Γ-point phonons, permittivity and Born charges with their ground state (12 atoms, 4×4×4 k-mesh, further k-points of its own for the field's response): 24 s on 16 vCPUs (Intel Xeon).", "pydefect, finite-size charge corrections, 31 runs: 2 to 4 s each on 4 vCPUs (AMD EPYC), summing to 73 s.", "Its runs, timed or not, include those on the perfect crystal, and any on an element, but not those behind its hull of competing phases."]}}